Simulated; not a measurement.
{"formula": "YBi2ScO6", "space_group": "R3", "property": "second-order optical susceptibility", "method": {"name": "r²SCAN perturbation theory to third order, for the electrons at low frequency with the ions held", "program": "The DFT code, with our own scripts for the figures over directions", "known_error": "In our tests on 17 crystals with gaps over 1.5 eV in r²SCAN, a main entry was typically 15% from the one measured with infrared light and at worst 3 times it, in NaNO₂, and small entries were far rougher."}, "notes": ["The response has local fields but no excitons, and keeps r²SCAN's own gap, which is about 3.9 eV on its k-mesh, though a mesh can miss the band edges.", "d is half of χ⁽²⁾, in Voigt's notation with x along a and z along c. Symmetry, and Kleinman's at low frequency, gives the entries that aren't listed, and all change sign in the inverted crystal.", "A powder's d is Kurtz and Perry's root mean square over orientations, which ignores phase matching. The largest d is a size, without its sign.", "Where a cation has a lone pair, as Pb, Bi and Sn can, r²SCAN can greatly overstate the polar distortion, as it did in PbTiO₃ and Sn₂P₂S₆.", "The tests that give the known error had no compound of Bi.", "The values leave out spin–orbit coupling.", "The remaining notes are on the crystal's structure and ground state.", "With spin–orbit coupling a gap in r²SCAN is usually too narrow, so it needn't be nearer the real one than the gap without."], "values": {"powder_d_pm_per_V": 8.48, "largest_d_with_pump_and_harmonic_polarised_alike_pm_per_V": 10.9, "light_polarised_for_that_d": "at θ = 50° from z and φ = −19° from x", "d_pm_per_V": {"d31": 7.18, "d33": 6.73, "d22": 1.75, "d11": 1.2}, "refractive_indices_for_light_polarised": {"across c": 2.291, "along c": 2.238}, "miller_ratio_pm_per_V": 0.117}, "structure": {"cell": {"a": 5.905, "c": 14.752}, "sites": [["Y", "3a", 0, 0, 0], ["Bi", "3a", 0, 0, 0.2152], ["Bi", "3a", 0, 0, 0.7145], ["Sc", "3a", 0, 0, 0.5038], ["O", "9b", 0.0225, 0.4264, 0.7781], ["O", "9b", 0.0486, 0.7603, 0.6078]], "relaxed_in": "r²SCAN", "starting_structure": "a calculated one from the Alexandria database"}, "ground_state": {"method": "r²SCAN", "program": "dft", "energy_above_hull_meV_per_atom": 65, "magnetic_order": "none"}, "notes_on_the_results": {"notes": ["Miller's ratio is the powder's d over the cube of the mean linear susceptibility. The run bounds its own numerical error at 0.03 pm/V in an entry of d.", "The remaining notes are on the crystal's structure and ground state.", "Without spin–orbit coupling, a wide gap in r²SCAN of an oxide of Bi is typically within about 10% of the measured edge of absorption."]}, "run_times": {"this_property": ["r²SCAN DFPT Raman tensors and χ⁽²⁾ with their ground state (10 atoms, 3×3×3 k-mesh, 4×4×4 k-mesh for the density and further k-points of its own for the field's response): 27 s on 16 vCPUs (AMD EPYC)."]}}